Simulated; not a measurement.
{"formula": "Ta6CoRh5", "space_group": "Immm", "property": "relaxed structure and formation energy", "method": {"name": "r²SCAN", "program": "dft", "known_error": "On magnetic metals in our tests, it missed measured formation enthalpies by 0.08 eV per atom and volumes by 2% on average. Its competing phases and elements may have used any of our builds. Put on one zero, their energies agreed within 0.13 meV per atom in nine of ten, but about one magnetic run in fifty ended in another state."}, "notes": ["A learned potential took the relaxation's first steps, and DFT finished it. No distortion of lower symmetry was looked for, except any that an order of spins or orbitals brings, so the crystal may be unstable against one.", "The values with spin–orbit coupling rest on a further run, with no atom moved and the spins started along c. All the others leave it out.", "The hull is built from a list of measured and predicted phases of these elements, in the same method. Most of those were relaxed by a learned potential and then loosely by DFT, which in a few left the potential's cell as it was.", "In our tests the cohesive energies of 22 transition metals missed by 0.4 eV per atom on average, and a compound carries its elements' errors in proportion.", "The states at the Fermi level are averaged over about 0.1 eV.", "A label such as Ta1 counts that element's sites, in the structure's order.", "The formation energy is relative to bcc Ta, ferromagnetic fcc Co (lower in r²SCAN than its usual form) and fcc Rh.", "Our list of phases has no other structure of this formula, so none was compared.", "r²SCAN puts the magnetic metals Cr, Fe and Co too low in energy beside many of their compounds, so one that has been made can seem unstable, most of all where that element is among its competing phases. In our tests, the formation energies of CoSb, Co₂P, Zr₂Co, HfCo₂, FeGe, FeSi and Cr₃Si lay about 0.1 to 0.2 eV per atom above measured ones, but those of Pt's alloys with Cr or Fe (CrPt₃, FePt, FePt₃ and Fe₃Pt) lay about as far below.", "r²SCAN can give a metal moments that are too large, or that the real one lacks, and can choose the wrong order."], "caution": "Some of these results are doubtful; see the notes after them.", "structure": {"cell": {"a": 4.032, "b": 7.573, "c": 12.101}, "sites": [["Ta", "4g", 0, 0.2422, 0], ["Ta", "8l", 0, 0.2541, 0.3347], ["Co", "2b", 0, 0.5, 0.5], ["Rh", "2c", 0.5, 0.5, 0], ["Rh", "4i", 0, 0, 0.167], ["Rh", "4j", 0.5, 0, 0.3344]], "relaxed_in": "r²SCAN", "before_relaxation": {"source": "a calculated one from the Alexandria database", "space_group": "Immm", "cell": {"a": 4.038, "b": 7.644, "c": 12.195}, "sites": [["Ta", "4g", 0, 0.242, 0], ["Ta", "8l", 0, 0.2539, 0.3355], ["Co", "2b", 0, 0.5, 0.5], ["Rh", "2c", 0.5, 0.5, 0], ["Rh", "4i", 0, 0, 0.1659], ["Rh", "4j", 0.5, 0, 0.3339]]}}, "values": {"formation_energy_eV_per_atom": -0.414, "energy_above_hull_meV_per_atom": 58, "cohesive_energy_eV_per_atom": 7.05, "band_gap_eV": 0.0, "states_at_fermi_level_per_eV_per_atom": 0.76, "unenhanced_sommerfeld_coefficient_mJ_per_K2_per_mol_of_atoms": 1.78, "density_g_per_cm3": 14.91, "volume_Å3_per_atom": 15.4, "magnetic_order": "ferromagnetic", "kind_of_order_is_decided_in_this_method": false, "net_moment_μB_per_formula_unit": 0.41, "formation_energy_with_spin_orbit_eV_per_atom": -0.418, "band_gap_with_spin_orbit_eV": 0.0, "states_at_fermi_level_with_spin_orbit_per_eV_per_atom": 0.76, "dimensions_of_bonding": 3, "is_polar": false, "nearest_neighbours_Å": {"Ta–Co": 2.73, "Ta–Rh": 2.73}, "neighbours": {"Ta1": "2 Co at 2.73 Å, 6 Rh (2 at 2.73, 2 at 2.80 and 2 at 2.81 Å) and 4 Ta at 2.84 Å [cuboctahedron]", "Ta2": "1 Co at 2.73 Å, 7 Rh at 2.74 to 2.80 Å and 4 Ta (2 at 2.84 and 2 at 2.88 Å) [cuboctahedron]", "Co": "8 Ta at 2.73 Å and 4 Rh at 2.85 Å [cuboctahedron]", "Rh1": "8 Ta (4 at 2.78 and 4 at 2.81 Å) and 4 Rh at 2.84 Å [cuboctahedron]", "Rh2": "8 Ta (2 at 2.73, 4 at 2.74 and 2 at 2.80 Å), 2 Co at 2.85 Å and 2 Rh at 2.86 Å [cuboctahedron]", "Rh3": "8 Ta (2 at 2.77, 4 at 2.79 and 2 at 2.80 Å) and 4 Rh (2 at 2.84 and 2 at 2.86 Å) [cuboctahedron]"}, "lowest_mixture_of_other_formulas": [{"formula": "TaRh2", "space_group": "I4_1/amd", "share_of_atoms": 0.5, "formation_energy_eV_per_atom": -0.633, "structure_is_from": "our own calculations"}, {"formula": "Ta3Rh", "space_group": "Pm-3n", "share_of_atoms": 0.333, "formation_energy_eV_per_atom": -0.364, "structure_is_by_analogy": true}, {"formula": "TaCo", "space_group": "Pm-3m", "share_of_atoms": 0.167, "formation_energy_eV_per_atom": -0.207, "structure_is_from": "the Materials Project"}], "energy_above_that_mixture_meV_per_atom": 58}, "notes_on_the_results": {"notes": ["The magnetic order is undecided, since the lowest states are too close to rank with confidence."]}, "run_times": {"relaxation_and_ground_state": ["The learned potential PET-OMat, first guess at the structure, which DFT may not use (12 atoms): 8 s on 4 vCPUs (AMD EPYC).", "r²SCAN single point, 2 runs (12 atoms): 15 s (288 k-points, light settings) and 16 s (48 k-points, spin-polarised) on 4 vCPUs (AMD EPYC).", "r²SCAN single point, 8 runs (spin-polarised): from 7 s (12 atoms, 288 k-points, light settings) to 2.0 min (48 atoms, 96 k-points, light settings) on 16 vCPUs, summing to 6.1 min.", "r²SCAN relaxation, 2 runs (spin-polarised): 16 s (12 atoms, 189 k-points, 5 steps) and 28 s (24 atoms, 135 k-points, 4 steps) on 16 vCPUs (AMD EPYC).", "r²SCAN single point with band energies (12 atoms, 540 k-points, bands at 192 k-points, spin-polarised): 40 s on 16 vCPUs (AMD EPYC).", "r²SCAN single point with density of states (12 atoms, 128 k-points, 1,024-point k-mesh for the density of states, spin-polarised): 22 s on 16 vCPUs (AMD EPYC).", "r²SCAN+SOC single point with density of states (12 atoms, 128 k-points, 1,024-point k-mesh for the density of states): 52 s on 16 vCPUs (AMD EPYC).", "Together these used 2.4 vCPU-hours."]}}